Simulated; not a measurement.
{"material": "amorphous Si₃₉Hf₃₆Al₂₅ oxide", "nominal_atomic_percent": {"Al": 8.7, "Hf": 12.52, "O": 65.22, "Si": 13.57}, "how_its_cells_were_made": "The learned potential PET-MAD-S 1.6 cooled 6 melts of about 101 atoms (starting temperature 4000 to 4500 K) at 88 to 98 K/ps, with its pressure corrected to DFT's, to 45% of their starting temperature, and then to 300 K in a few ps. VASP, in r²SCAN+rVV10 without spin, then relaxed each glass's atoms and volume at 0 K. Springs kept the hot anions from pairing. So fast a quench leaves more disorder than a real glass has, and the composition may really crystallise or unmix.", "cell": "Number 5 of 6. One cell's values scatter about the glass's.", "atoms_in_the_cell": {"Al": 10, "Hf": 13, "O": 67, "Si": 13}, "structure": {"method": "A learned potential's quench, last relaxed in r²SCAN+rVV10 by our DFT code.", "cubic_cell_side_angstrom": 10.895, "positions_angstrom": {"Al": [[3.49, 1.86, 2.78], [8.47, 8.16, 10.26], [4.68, 5.19, 8.79], [3.42, 10.37, 1.19], [5.02, 9.85, 6.17], [9.0, 4.18, 4.11], [5.49, 10.26, 3.54], [7.6, 7.84, 2.13], [3.4, 6.48, 5.31], [10.41, 1.46, 4.9]], "Hf": [[2.49, 3.23, 8.65], [10.78, 3.17, 10.86], [5.25, 3.9, 5.29], [10.46, 1.22, 8.1], [1.52, 9.02, 10.13], [8.18, 9.31, 7.13], [2.68, 0.81, 5.74], [6.53, 2.29, 2.36], [5.55, 2.11, 7.7], [2.64, 6.86, 2.07], [7.81, 0.92, 9.82], [4.15, 10.66, 9.16], [1.57, 3.97, 4.93]], "O": [[5.8, 8.8, 4.82], [5.17, 6.8, 8.92], [2.31, 0.48, 2.23], [4.67, 0.41, 2.27], [1.44, 5.28, 3.09], [3.46, 4.69, 4.92], [2.37, 2.2, 4.19], [3.89, 5.54, 1.31], [9.27, 4.12, 9.94], [7.02, 6.92, 3.43], [1.55, 4.31, 10.25], [0.22, 1.82, 1.37], [4.34, 4.05, 10.05], [7.7, 7.22, 0.55], [6.94, 0.86, 0.88], [10.48, 3.25, 4.63], [9.11, 8.71, 2.39], [3.26, 8.74, 8.98], [9.87, 6.25, 6.31], [9.53, 2.91, 7.59], [1.52, 5.95, 5.82], [4.97, 10.01, 0.11], [8.69, 0.04, 8.24], [0.57, 1.16, 6.31], [3.81, 1.79, 8.85], [2.58, 10.73, 10.5], [2.9, 5.4, 8.47], [8.87, 0.94, 5.47], [0.4, 5.59, 8.35], [3.71, 7.56, 6.67], [8.06, 3.07, 3.17], [4.19, 10.64, 4.73], [3.42, 2.89, 1.38], [1.77, 9.86, 5.94], [6.0, 0.56, 8.96], [4.24, 2.25, 6.14], [9.68, 5.65, 3.48], [6.43, 9.33, 2.18], [5.34, 6.1, 5.26], [3.29, 7.33, 3.78], [0.03, 0.45, 3.62], [6.73, 2.41, 5.94], [7.62, 9.76, 10.6], [7.99, 5.17, 7.87], [0.96, 2.14, 9.21], [3.9, 10.85, 7.18], [5.2, 4.14, 7.48], [8.45, 8.1, 8.55], [0.68, 10.16, 8.46], [7.84, 4.8, 5.32], [0.4, 7.26, 2.01], [1.89, 3.29, 6.78], [5.51, 9.04, 7.74], [7.27, 2.74, 8.85], [1.68, 7.0, 10.37], [5.92, 3.71, 1.16], [10.59, 4.72, 1.21], [10.22, 8.42, 10.76], [5.01, 2.78, 3.6], [9.99, 9.4, 6.4], [2.76, 8.69, 1.15], [9.62, 1.53, 10.09], [6.76, 0.62, 3.85], [6.66, 10.75, 6.32], [0.87, 7.86, 7.48], [7.52, 7.3, 6.09], [0.39, 9.96, 1.39]], "Si": [[8.56, 3.78, 8.56], [1.6, 5.72, 9.44], [8.31, 5.85, 6.45], [4.39, 7.9, 8.08], [6.44, 10.17, 0.77], [0.64, 9.39, 6.95], [6.38, 7.25, 4.83], [7.3, 1.02, 5.33], [4.37, 4.07, 0.8], [10.4, 8.59, 1.5], [10.87, 5.65, 2.45], [0.45, 6.41, 6.94], [0.68, 0.52, 2.18]]}}, "density": {"method": "The volume that VASP's r²SCAN+rVV10 gave after the learned potential's quench.", "known_error": "It was 4% from the measured density (root mean square) in 45 oxide glasses and dense films.", "g_per_cm3": 5.17}, "thermal_conductivity": {"method": "Calculated by the harmonic theory of Allen and Feldman, in r²SCAN+rVV10 without spin, by our plane-wave PAW DFT code. That relaxed the cell's atoms again at its volume, to 0.003 eV/Å, and found its force constants by perturbation theory, at 500 eV and Γ. They were interpolated to 4×4×4 wavevectors, with the long-ranged forces of the Born charges. A mode's diffusivity sums its couplings to the others by the heat flux, and we gave that sum's delta function a Gaussian's standard deviation of 1.3 meV, which is four spacings of the lower half of the modes. The modes have Bose–Einstein statistics, and the structure is frozen at every temperature. Anharmonicity, the long free paths of sound waves, any electrons' heat and a film's interfaces are left out.", "known_error": "It usually reads low, and it failed its check on films. For about 55 bulk oxide glasses at room temperature, it gave a median 0.8 of the measured value, and 0.65 to 1.1 for eight in ten. About a quarter of those were measured as diffusivities, which we multiplied by our own heat capacities. For 19 oxide and nitride films the median was 0.8 too, but that range was 0.5 to 1.6, and it predicted the changes between one laboratory's films no better than assuming none. In–Zn and In–Ga–Zn oxides read 0.45 to 0.75, and no oxide of Hf or Zr could be checked. Other temperatures are nearly unchecked, and the cold values can be much lower still, as Si₃N₄'s was at 100 K.", "at_300_k_w_per_m_k": 0.716, "along_x_y_and_z_at_300_k_w_per_m_k": [0.719, 0.728, 0.7], "by_temperature_w_per_m_k": {"100 K": 0.335, "150 K": 0.476, "200 K": 0.58, "250 K": 0.657, "300 K": 0.716, "400 K": 0.794, "500 K": 0.842, "600 K": 0.872}}, "dielectric_response": {"method": "Perturbation theory in r²SCAN+rVV10 by our DFT code, on a shifted 2×2×2 mesh, with the ions' part from the harmonic modes at Γ. One soft mode can dominate that part in a cell.", "known_error": "These weren't themselves checked against measurements. In 356 oxide cells both constants were a median 2% above those of a method in VASP, whose static constant erred by about 25% against measured oxides. That one was 1.6 to 1.8 times too high for five of nine films with much La or Zr, and only 0.4 to 0.6 of the four highest measured constants, those of Nb₂O₅, SrTa₂O₆, LaLuO₃ and a bismuth borate.", "electronic_dielectric_constant": 3.1, "static_dielectric_constant": 10.0, "mean_born_charges_e": {"Al": 2.88, "Hf": 4.62, "O": -1.98, "Si": 3.37}}, "run_times": ["r²SCAN+rVV10 relaxation, perturbation theory with a field and Allen–Feldman sums in our DFT code (103 atoms): 632 s on 16 vCPUs (AMD EPYC)."]}